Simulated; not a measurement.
{"material": "SrHf₀.₅Sn₀.₅O₃/PbZr₀.₂₅Ti₀.₇₅O₃ on PbZr₀.₂₅Ti₀.₇₅O₃(001)", "family": "junctions of perovskite oxides", "design": {"substrate": "PbZr0.25Ti0.75O3", "face": "001", "first": "SrHf0.5Sn0.5O3", "second": "PbZr0.25Ti0.75O3"}, "junction": "SrHf₀.₅Sn₀.₅O₃/PbZr₀.₂₅Ti₀.₇₅O₃ on PbZr₀.₂₅Ti₀.₇₅O₃(001)", "structure": "perovskite", "substrate": "PbZr₀.₂₅Ti₀.₇₅O₃", "face": "(001)", "method": {"program": "dft", "version": "0.2.0 for most permittivities and relaxations of superlattices", "settings": "PAW at 520 eV. Each layer is relaxed in r²SCAN as a strained bulk crystal. Its band edges are those of a dielectric-dependent hybrid, which is PBE0 with its share of exact exchange set once to the inverse of the layer's electronic permittivity in r²SCAN. r²SCAN adds the shifts from a finer k-mesh and from spin–orbit coupling. The potentials at the atoms of an r²SCAN superlattice line up the two layers, whose middles are held while the interfaces relax, and the barriers are the mean of its two interfaces'."}, "check_against_measurements": {"summary": "The barrier for holes was compared with five measured junctions (Schafranek et al., 2011; Treske et al., 2015; Baniecki et al., 2017; Kim et al., 2019; Hoffmann et al., 2026), which are too few for a verdict. Two of the five are photoemission values that their authors think 0.3 and 0.4 eV too small, and two more junctions were left out since laboratories disagree. Its mean error was 0.58 eV in a value, more than the measured values' mean size of 0.34 eV, and 0.43 eV in a change between two junctions, which beats predicting no change (0.73 eV) only through one of the five. Two barriers calculated as 1.1 eV were measured as 0.16 and 0.30 eV, and one calculated as −0.54 eV as 0.15 eV. HSE06, which hadn't been chosen beforehand, did better on the same five, with 0.37 eV in a value and 0.16 eV in a change. The barrier for electrons did worse than predicting no change, with a mean error of 1.2 eV on six junctions, whose values were derived from valence offsets and gaps, or from tunnelling fits that their authors call underestimates (Kim et al., 2017 and 2019; Cho et al., 2021). Alloys and the gaps are unchecked.", "properties": {"barrier for holes": {"bar": "missed, with too few cases, an error in a change of 0.43 eV, against a bar of 0.35 and 0.73 for predicting no change, and an error in a value of 0.58 eV, against a bar of 0.17", "least_change_taken_as_resolved": "0.75 eV"}}, "failed": {"barrier for electrons": "an error in a change of 0.83 eV, against a bar of 0.13 and 0.27 for predicting no change"}}, "warnings": "An alloy is one small ordered cell, the interfaces are undoped, and the atoms don't vibrate. Whether a layer could be grown, or would relax its strain, separate or take another structure, is untested. Each bulk layer keeps a centre of inversion, so a ferroelectric is calculated unpolarised. The superlattice's free planes can polarise. In five junctions with a titanate, barring their moves in the plane changed the r²SCAN line-up by up to 0.05 eV. Relaxed in the DFT code's r²SCAN, eleven alloys' lattice constants lay from 0.1% below to 0.8% above the interpolated ones, so an alloy's strains can be out by that much. Two B cations in equal amounts are in rock-salt order, whose gap may be far from a random alloy's. The layers share an AO plane at one interface and a BO₂ plane at the other, and the barriers are the mean of the two. Those planes leave no charge even where the cations' valences differ, so any electron gas is left out.", "definitions": "The barrier for electrons is the second layer's conduction edge less the first's, and that for holes is the first's valence edge less the second's. Of the four methods, the last is the result, and the only one that the check against measurements speaks of. The substrate only sets the lattice in the plane. Strain is positive under tension, against a lattice that in an alloy is interpolated linearly between calculated ones.", "barriers_from_the_first_layer_into_the_second_eV": {"r²SCAN": {"electrons": -2.592, "holes": -0.793}, "HSE06": {"electrons": -2.359, "holes": -1.15}, "dielectric-dependent hybrid": {"electrons": -2.736, "holes": -1.679}, "that hybrid with spin–orbit coupling": {"electrons": -2.769, "holes": -1.674}}, "calculated_alignment": "straddling (type I)", "layers": [{"material": "SrHf₀.₅Sn₀.₅O₃", "is_an_ordered_model_of_an_alloy": true, "strains_along_the_cell_vectors_in_the_plane_percent": [-2.02, -2.02], "principal_strains_in_the_plane_percent": [-2.02, -2.02], "strain_along_the_growth_percent": 2.16, "mean_bonds_A": {"Hf–O": 2.06, "Sn–O": 2.046}, "mean_B_O_B_angles_degrees": {"in the plane": 155.2, "across the plane": 175.7}, "electronic_permittivity_r2scan": 3.93, "share_of_exact_exchange": 0.254, "orbitals_of_the_edges_r2scan": {"valence": {"O 2p": 0.997}, "conduction": {"O 2s": 0.3, "O 2p": 0.104, "Hf 5s": 0.007, "Hf 6s": 0.095, "Sn 5s": 0.186, "Sr 4s": 0.016, "Sr 5s": 0.291}}, "gap_eV": {"r²SCAN": 5.187, "HSE06": 6.139, "dielectric-dependent hybrid": 6.92, "that hybrid with spin–orbit coupling": 6.925}, "structure_before_relaxing_A": {"symbols": ["O", "O", "O", "O", "O", "O", "O", "O", "O", "O", "O", "O", "Hf", "Sn", "Sn", "Hf", "Sr", "Sr", "Sr", "Sr"], "cell": [[5.635, 0.0, 0.0], [0.0, 5.635, 0.0], [0.0, 0.0, 8.234056]], "positions": [[1.267875, 1.549625, -0.20583], [4.085375, 1.267875, 0.20583], [1.549625, 4.367125, -0.20583], [4.367125, 4.085375, 0.20583], [0.28178, 0.0, 2.058514], [2.53572, 2.8175, 2.058514], [1.549625, 1.267875, 4.322858], [4.367125, 1.549625, 3.911198], [1.267875, 4.085375, 4.322858], [4.085375, 4.367125, 3.911198], [-0.28178, 0.0, 6.175542], [3.09928, 2.8175, 6.175542], [0.0, 0.0, 0.0], [2.8175, 2.8175, 0.0], [0.0, 0.0, 4.117028], [2.8175, 2.8175, 4.117028], [2.8175, 0.0, 2.058514], [0.0, 2.8175, 2.058514], [2.8175, 0.0, 6.175542], [0.0, 2.8175, 6.175542]]}, "structure_after_relaxing_A": {"symbols": ["O", "O", "O", "O", "O", "O", "O", "O", "O", "O", "O", "O", "Hf", "Sn", "Sn", "Hf", "Sr", "Sr", "Sr", "Sr"], "cell": [[5.635, 0.0, 0.0], [0.0, 5.635, 0.0], [0.001335, -0.015668, 8.310038]], "positions": [[1.108884, 1.708133, 8.265305], [3.911369, 1.107595, 0.053121], [1.724967, 4.511737, 8.256917], [4.527451, 3.911199, 0.044734], [0.077916, -0.011845, 2.0795], [2.740252, 2.821512, 2.075519], [1.710619, 1.085865, 4.199753], [4.541799, 1.702071, 4.101898], [1.094536, 3.917261, 4.208141], [3.925716, 4.533467, 4.110285], [5.558419, -0.003822, 6.230539], [2.896083, 2.797821, 6.234519], [0.0, 0.0, 0.0], [2.8175, 2.8175, -0.0], [0.000668, -0.007834, 4.155019], [2.818168, 2.809666, 4.155019], [2.802868, -0.006893, 2.077791], [0.0153, 2.816559, 2.077228], [2.833468, -0.008775, 6.232247], [-0.013965, 2.802773, 6.23281]]}}, {"material": "PbZr₀.₂₅Ti₀.₇₅O₃", "is_an_ordered_model_of_an_alloy": true, "strains_along_the_cell_vectors_in_the_plane_percent": [0.0, 0.0], "principal_strains_in_the_plane_percent": [0.0, 0.0], "strain_along_the_growth_percent": 0.37, "mean_bonds_A": {"Zr–O": 2.084, "Ti–O": 1.981}, "mean_B_O_B_angles_degrees": {"in the plane": 167.5, "across the plane": 170.8}, "electronic_permittivity_r2scan": 7.14, "share_of_exact_exchange": 0.14, "orbitals_of_the_edges_r2scan": {"valence": {"O 2p": 0.749, "Pb 6s": 0.247}, "conduction": {"Ti 3d": 0.998}}, "gap_eV": {"r²SCAN": 1.803, "HSE06": 2.63, "dielectric-dependent hybrid": 2.506, "that hybrid with spin–orbit coupling": 2.483}, "structure_before_relaxing_A": {"symbols": ["O", "O", "O", "O", "O", "O", "O", "O", "O", "O", "O", "O", "Zr", "Ti", "Ti", "Ti", "Pb", "Pb", "Pb", "Pb"], "cell": [[5.635, 0.0, 0.0], [0.0, 5.635, 0.0], [0.0, 0.0, 7.969]], "positions": [[1.267875, 1.549625, -0.199227], [4.085375, 1.267875, 0.199227], [1.549625, 4.367125, -0.199227], [4.367125, 4.085375, 0.199227], [0.281747, 0.0, 1.99225], [2.535753, 2.8175, 1.99225], [1.267875, 1.549625, 4.183727], [4.085375, 1.267875, 3.785273], [1.549625, 4.367125, 4.183727], [4.367125, 4.085375, 3.785273], [-0.281747, 0.0, 5.97675], [3.099247, 2.8175, 5.97675], [0.0, 0.0, 0.0], [2.8175, 2.8175, 0.0], [0.0, 0.0, 3.9845], [2.8175, 2.8175, 3.9845], [2.8175, 0.0, 1.99225], [0.0, 2.8175, 1.99225], [2.8175, 0.0, 5.97675], [0.0, 2.8175, 5.97675]]}, "structure_after_relaxing_A": {"symbols": ["O", "O", "O", "O", "O", "O", "O", "O", "O", "O", "O", "O", "Zr", "Ti", "Ti", "Ti", "Pb", "Pb", "Pb", "Pb"], "cell": [[5.635, 0.0, 0.0], [0.0, 5.635, 0.0], [-0.005647, -0.02672, 7.998631]], "positions": [[1.227212, 1.653596, 7.960246], [3.95964, 1.238278, 0.138458], [1.669714, 4.370003, 7.860174], [4.402141, 3.954684, 0.038385], [0.132931, -0.096371, 2.074205], [2.683451, 2.900189, 2.020672], [1.449394, 1.354858, 4.030354], [4.260106, 1.435398, 3.860047], [1.369247, 4.172882, 4.138584], [4.179959, 4.253422, 3.968278], [5.496423, 0.069651, 5.924426], [2.945902, 2.708091, 5.977959], [0.0, -0.0, -0.0], [2.8175, 2.8175, -0.0], [-0.002823, -0.01336, 3.999316], [2.814677, 2.80414, 3.999316], [2.809326, -0.035371, 2.075032], [0.025863, 2.818951, 2.056388], [2.820027, 0.008652, 5.923599], [-0.03151, 2.789329, 5.942244]]}}], "superlattice": {"thicknesses_A": {"PbZr₀.₂₅Ti₀.₇₅O₃": 22.0, "SrHf₀.₅Sn₀.₅O₃": 27.0}, "atoms_held": [1, 3, 6, 8, 11, 14, 17, 20, 23, 26, 29, 31, 34, 36, 39, 42, 45, 48, 51, 53, 56, 59, 63, 66, 70, 73, 76, 79, 82, 85, 89, 92, 95, 98, 102, 105, 108, 111, 115, 118], "structure_before_relaxing_A": {"symbols": ["O", "O", "O", "O", "O", "O", "O", "O", "O", "O", "O", "O", "O", "O", "O", "O", "O", "O", "O", "O", "O", "O", "O", "O", "O", "O", "O", "O", "O", "O", "O", "O", "O", "Zr", "Zr", "Zr", "Ti", "Ti", "Ti", "Ti", "Ti", "Ti", "Ti", "Ti", "Pb", "Pb", "Pb", "Pb", "Pb", "Pb", "Pb", "Pb", "Pb", "Pb", "Pb", "O", "O", "O", "O", "O", "O", "O", "O", "O", "O", "O", "O", "O", "O", "O", "O", "O", "O", "O", "O", "O", "O", "O", "O", "O", "O", "O", "O", "O", "O", "O", "O", "O", "O", "O", "O", "O", "O", "O", "Hf", "Hf", "Hf", "Sn", "Sn", "Sn", "Sn", "Sn", "Sn", "Sn", "Hf", "Hf", "Hf", "Sr", "Sr", "Sr", "Sr", "Sr", "Sr", "Sr", "Sr", "Sr", "Sr", "Sr", "Sr", "Sr"], "cell": [[5.635, 0.0, 0.0], [0.0, 5.635, 0.0], [-0.01119, -0.124401, 49.003859]], "positions": [[1.221668, 1.555915, 48.965474], [1.227212, 1.653596, 7.960246], [1.221565, 1.626876, 15.958877], [3.953993, 1.211558, 8.137089], [3.948346, 1.184838, 16.13572], [1.66417, 4.272322, 48.865402], [1.669714, 4.370003, 7.860174], [1.664067, 4.343283, 15.858805], [4.396494, 3.927964, 8.037016], [4.390847, 3.901244, 16.035647], [0.132931, 5.538629, 2.074205], [0.127284, 5.511909, 10.072836], [0.121637, 5.485189, 18.071467], [2.683451, 2.900189, 2.020672], [2.677804, 2.873469, 10.019303], [2.672157, 2.846749, 18.017934], [1.449394, 1.354858, 4.030354], [1.443747, 1.328138, 12.028985], [1.4381, 1.301418, 20.027616], [4.260106, 1.435398, 3.860047], [4.254459, 1.408678, 11.858678], [4.248812, 1.381958, 19.857309], [1.369247, 4.172882, 4.138584], [1.3636, 4.146162, 12.137215], [1.357953, 4.119442, 20.135846], [4.179959, 4.253422, 3.968278], [4.174312, 4.226702, 11.966909], [4.168665, 4.199982, 19.96554], [5.496423, 0.069651, 5.924426], [5.490776, 0.042931, 13.923057], [2.945902, 2.708091, 5.977959], [2.940255, 2.681371, 13.97659], [2.934608, 2.654651, 21.975221], [-0.0, -0.0, -0.0], [5.629353, 5.60828, 7.998631], [5.623706, 5.58156, 15.997262], [2.811853, 2.79078, 7.998631], [2.806206, 2.76406, 15.997262], [5.632177, 5.62164, 3.999316], [5.62653, 5.59492, 11.997947], [5.620883, 5.5682, 19.996578], [2.814677, 2.80414, 3.999316], [2.80903, 2.77742, 11.997947], [2.803383, 2.7507, 19.996578], [2.809326, 5.599629, 2.075032], [2.803679, 5.572909, 10.073663], [2.798032, 5.546189, 18.072294], [0.025863, 2.818951, 2.056388], [0.020216, 2.792231, 10.055019], [0.014569, 2.765511, 18.05365], [2.820027, 0.008652, 5.923599], [2.81438, -0.018068, 13.92223], [5.60349, 2.789329, 5.942244], [5.597843, 2.762609, 13.940875], [5.592196, 2.735889, 21.939506], [1.092353, 1.646404, 24.029012], [1.093688, 1.630736, 32.33905], [1.095023, 1.615068, 40.649088], [3.896173, 1.030198, 24.126866], [3.897508, 1.01453, 32.436904], [3.898843, 0.998862, 40.746942], [3.911369, 1.107595, 0.053121], [1.708436, 4.450008, 24.020624], [1.709771, 4.43434, 32.330662], [1.711106, 4.418672, 40.6407], [4.512255, 3.833802, 24.118479], [4.51359, 3.818134, 32.428517], [4.514925, 3.802466, 40.738555], [4.527451, 3.911199, 0.044734], [0.06272, 5.545758, 26.153245], [0.064055, 5.53009, 34.463283], [0.06539, 5.514422, 42.773321], [2.725056, 2.744115, 26.149264], [2.726391, 2.728447, 34.459302], [2.727726, 2.712779, 42.76934], [1.695423, 1.008468, 28.273498], [1.696758, 0.9928, 36.583536], [1.698093, 0.977132, 44.893574], [4.526603, 1.624674, 28.175643], [4.527938, 1.609006, 36.485681], [4.529273, 1.593338, 44.795719], [1.07934, 3.839864, 28.281886], [1.080675, 3.824196, 36.591924], [1.08201, 3.808528, 44.901962], [3.91052, 4.45607, 28.18403], [3.911855, 4.440402, 36.494068], [3.91319, 4.424734, 44.804106], [5.541888, 5.569449, 21.994246], [5.543223, 5.553781, 30.304284], [5.544558, -0.096887, 38.614322], [5.545893, -0.112555, 46.92436], [2.880887, 2.720424, 30.308264], [2.882222, 2.704756, 38.618302], [2.883557, 2.689088, 46.92834], [5.619804, 5.557603, 24.073745], [5.621139, 5.541935, 32.383783], [5.622474, 5.526267, 40.693821], [2.802304, 2.740103, 24.073745], [2.803639, 2.724435, 32.383783], [2.804974, 2.708767, 40.693821], [2.8175, 2.8175, -0.0], [5.620472, 5.549769, 28.228764], [5.621807, 5.534101, 36.538802], [5.623142, 5.518433, 44.84884], [2.802972, 2.732269, 28.228764], [2.804307, 2.716601, 36.538802], [2.805642, 2.700933, 44.84884], [2.787672, 5.55071, 26.151536], [2.789007, 5.535042, 34.461574], [2.790342, 5.519374, 42.771612], [0.000104, 2.739162, 26.150973], [0.001439, 2.723494, 34.461011], [0.002774, 2.707826, 42.771049], [2.816937, 5.564496, 21.995954], [2.818272, 5.548828, 30.305992], [2.819607, 5.53316, 38.61603], [2.820942, -0.117508, 46.926068], [5.605839, 2.725376, 30.306555], [5.607174, 2.709708, 38.616593], [5.608509, 2.69404, 46.926631]]}, "structure_after_relaxing_A": {"symbols": ["O", "O", "O", "O", "O", "O", "O", "O", "O", "O", "O", "O", "O", "O", "O", "O", "O", "O", "O", "O", "O", "O", "O", "O", "O", "O", "O", "O", "O", "O", "O", "O", "O", "Zr", "Zr", "Zr", "Ti", "Ti", "Ti", "Ti", "Ti", "Ti", "Ti", "Ti", "Pb", "Pb", "Pb", "Pb", "Pb", "Pb", "Pb", "Pb", "Pb", "Pb", "Pb", "O", "O", "O", "O", "O", "O", "O", "O", "O", "O", "O", "O", "O", "O", "O", "O", "O", "O", "O", "O", "O", "O", "O", "O", "O", "O", "O", "O", "O", "O", "O", "O", "O", "O", "O", "O", "O", "O", "O", "Hf", "Hf", "Hf", "Sn", "Sn", "Sn", "Sn", "Sn", "Sn", "Sn", "Hf", "Hf", "Hf", "Sr", "Sr", "Sr", "Sr", "Sr", "Sr", "Sr", "Sr", "Sr", "Sr", "Sr", "Sr", "Sr"], "cell": [[5.635, 0.0, 0.0], [0.0, 5.635, 0.0], [-0.01119, -0.124401, 49.003859]], "positions": [[1.130386, 1.560787, 48.838115], [1.227212, 1.653596, 7.960246], [1.28921, 1.548676, 15.961047], [3.953993, 1.211558, 8.137089], [3.966754, 1.163723, 16.084871], [1.681353, 4.350505, 48.81581], [1.669714, 4.370003, 7.860174], [1.63729, 4.27853, 15.857303], [4.396494, 3.927964, 8.037016], [4.402141, 3.874695, 16.026193], [0.094057, 5.474073, 2.068451], [0.127284, 5.511909, 10.072836], [0.068601, 5.410719, 18.094923], [2.690098, 2.675382, 2.059197], [2.677804, 2.873469, 10.019303], [2.788713, 2.688988, 18.034526], [1.415986, 1.28989, 4.081327], [1.443747, 1.328138, 12.028985], [1.415338, 1.26693, 20.069445], [4.215144, 1.293672, 3.918803], [4.254459, 1.408678, 11.858678], [4.203004, 1.235955, 19.953942], [1.392194, 4.105761, 4.107286], [1.3636, 4.146162, 12.137215], [1.434479, 4.121588, 20.134247], [4.217368, 4.102916, 3.949465], [4.174312, 4.226702, 11.966909], [4.233968, 4.062773, 19.997275], [5.481946, -0.116226, 5.925106], [5.490776, 0.042931, 13.923057], [2.942845, 2.658231, 5.993441], [2.940255, 2.681371, 13.97659], [2.95962, 2.677729, 21.973155], [0.008311, 0.004256, -0.053417], [5.629353, 5.60828, 7.998631], [5.61346, 5.608893, 16.014754], [2.811853, 2.79078, 7.998631], [2.784682, 2.79959, 15.969012], [5.640876, 5.741285, 3.992754], [5.62653, 5.59492, 11.997947], [5.613572, 5.699165, 20.044198], [2.802526, 2.920844, 4.026649], [2.80903, 2.77742, 11.997947], [2.750504, 2.880152, 20.013164], [2.830793, 5.820128, 2.085933], [2.803679, 5.572909, 10.073663], [2.771174, 5.842815, 18.063243], [-0.007263, 2.985223, 2.080931], [0.020216, 2.792231, 10.055019], [-0.17452, 2.945134, 18.084191], [2.844962, 0.157991, 5.952976], [2.81438, -0.018068, 13.92223], [5.593534, 2.959073, 5.960566], [5.597843, 2.762609, 13.940875], [5.496481, 2.904413, 21.967611], [1.111568, 1.627572, 24.056797], [1.093688, 1.630736, 32.33905], [1.095235, 1.61497, 40.629401], [3.898742, 1.039422, 24.145981], [3.897508, 1.01453, 32.436904], [3.903418, 1.004785, 40.745749], [3.894165, 1.090634, 0.025481], [1.712728, 4.461031, 23.983558], [1.709771, 4.43434, 32.330662], [1.709804, 4.419144, 40.61851], [4.503716, 3.84056, 24.131407], [4.51359, 3.818134, 32.428517], [4.509798, 3.808266, 40.734774], [4.528775, 3.880083, 0.009323], [0.065326, 5.518057, 26.149507], [0.064055, 5.53009, 34.463283], [0.098425, 5.505195, 42.751798], [2.712099, 2.775229, 26.143685], [2.726391, 2.728447, 34.459302], [2.694417, 2.713332, 42.746795], [1.689166, 1.011822, 28.260635], [1.696758, 0.9928, 36.583536], [1.685394, 0.989851, 44.887679], [4.519161, 1.622275, 28.157081], [4.527938, 1.609006, 36.485681], [4.525636, 1.591207, 44.723901], [1.074106, 3.840494, 28.295782], [1.080675, 3.824196, 36.591924], [1.094491, 3.823015, 44.904064], [3.906925, 4.457783, 28.18822], [3.911855, 4.440402, 36.494068], [3.916409, 4.421987, 44.74103], [5.514919, 5.477554, 21.976161], [5.540452, 5.565328, 30.302897], [5.544558, -0.096887, 38.614322], [5.474646, -0.110291, 46.87573], [2.883178, 2.712702, 30.306053], [2.882222, 2.704756, 38.618302], [2.950042, 2.670886, 46.88716], [5.618062, 5.577468, 24.077794], [5.621139, 5.541935, 32.383783], [5.624381, 5.527886, 40.682448], [2.79153, 2.749202, 24.061235], [2.803639, 2.724435, 32.383783], [2.802845, 2.710651, 40.683792], [2.817233, 2.817195, -0.040957], [5.616686, 5.54989, 28.227819], [5.621807, 5.534101, 36.538802], [5.619031, 5.520849, 44.812334], [2.797921, 2.736183, 28.223635], [2.804307, 2.716601, 36.538802], [2.810473, 2.702461, 44.820285], [2.783285, 5.551656, 26.143136], [2.789007, 5.535042, 34.461574], [2.784219, 5.52637, 42.748851], [-0.004349, 2.747853, 26.153568], [0.001439, 2.723494, 34.461011], [0.010247, 2.717606, 42.747356], [2.794773, 5.652366, 21.937535], [2.813112, 5.552369, 30.303702], [2.819607, 5.53316, 38.61603], [2.821197, -0.114947, 46.874678], [5.600177, 2.721528, 30.306998], [5.607174, 2.709708, 38.616593], [5.610067, 2.695851, 46.87695]]}}, "run_times": ["r²SCAN relaxation of a strained layer in the DFT code, 4 runs (20 atoms): 59 to 125 s each on 16 vCPUs (AMD EPYC, Intel Xeon).", "r²SCAN bands and permittivity of a strained layer in the DFT code, 2 runs (20 atoms): 156 to 165 s each on 16 vCPUs (Intel Xeon).", "r²SCAN, HSE06, dielectric-dependent hybrid and spin–orbit levels of a strained layer in the DFT code, 2 runs (20 atoms): 292 to 429 s each on 16 vCPUs (Intel Xeon).", "r²SCAN relaxation of the superlattice (120 atoms): 457 s on 16 vCPUs (Intel Xeon)."]}